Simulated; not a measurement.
{"formula": "NiMn5O12", "space_group": "C2/m", "property": "magnetic ground state among collinear orders", "method": {"name": "r²SCAN+U+rVV10 (U = 2.4 eV on Ni and 1.7 eV on Mn)", "program": "dft", "known_error": "On oxides and halides with a U in our tests, it told rightly whether a magnet has a net moment or is an antiferromagnet in 158 of 184, missed measured ordered moments by 0.3 μB on average, and gave an order to 10 of 11 that really have none. Its competing phases and elements may have used any of our builds. Put on one zero, their energies agreed within 0.13 meV per atom in nine of ten, but about one magnetic run in fifty ended in another state."}, "notes": ["The moments are spins alone, and a site's is that within a sphere whose radius is about 0.4 of its atom's shortest bond.", "A label such as Mn1 counts that element's sites, in the structure's order.", "In our tests on oxides, the gap in r²SCAN with a U missed measured ones by 0.5 eV on average, and was about as often too wide as too narrow."], "caution": "Some of these results are doubtful; see the notes after them.", "values": {"magnetic_order": "ferromagnetic", "kind_of_order_is_decided_in_this_method": true, "net_moment_μB_per_formula_unit": 15.0, "magnetisation_T": 0.94, "site_moments_μB": {"Ni": 0.22, "Mn1": 2.69, "Mn2": 2.69, "Mn3": 2.68, "O1": -0.04, "O2": -0.06, "O3": -0.06, "O4": -0.04}, "list_of_orders": [{"order": "parallel spins", "energy_meV_per_magnetic_atom": 0}, {"order": "spins opposed in none of the Mn3–Mn3 pairs at 2.85 Å, none of the Mn1–Mn3 pairs at 2.85 Å, none of the Mn2–Mn2 pairs at 2.85 Å and half of the Mn1–Mn2 pairs at 4.70 Å", "energy_meV_per_magnetic_atom": 0.9}, {"order": "spins opposed in none of the Mn3–Mn3 pairs at 2.85 Å, none of the Mn1–Mn3 pairs at 2.85 Å, none of the Mn2–Mn2 pairs at 2.85 Å and all of the Mn1–Mn2 pairs at 4.70 Å", "energy_meV_per_magnetic_atom": 1.8}, {"order": "spins opposed in all of the Mn3–Mn3 pairs at 2.85 Å, half of the Mn1–Mn3 pairs at 2.85 Å, none of the Mn2–Mn2 pairs at 2.85 Å and none of the Mn1–Mn2 pairs at 4.70 Å", "energy_meV_per_magnetic_atom": 13.0}]}, "structure": {"cell": {"a": 4.934, "b": 8.546, "c": 8.959, "beta": 100.58}, "sites": [["Ni", "2a", 0, 0, 0], ["Mn", "2d", 0, 0.5, 0.5], ["Mn", "4g", 0, 0.3333, 0], ["Mn", "4h", 0, 0.1666, 0.5], ["O", "4i", 0.1307, 0, 0.3921], ["O", "4i", 0.2929, 0, 0.8932], ["O", "8j", 0.1999, 0.1643, 0.1068], ["O", "8j", 0.1306, 0.3333, 0.3918]], "relaxed_in": "r²SCAN+U+rVV10 (U = 2.4 eV on Ni and 1.7 eV on Mn)", "starting_structure": "a calculated one from the Alexandria database"}, "ground_state": {"method": "r²SCAN+U+rVV10", "program": "dft", "energy_above_hull_meV_per_atom": 110}, "notes_on_the_results": {"notes": ["By their coarse meshes of k-points, the list's energies can be several meV off.", "This is the lowest state found from 38 collinear starts. The list's distances and energies, per Mn, are from rougher runs with fewer k-points, on the structure relaxed from parallel spins. With the full k-points, and relaxed only where that promised a gain, the best other state lies 0.9 meV per Mn higher. The list leaves out further states, from +3.6 up."]}}